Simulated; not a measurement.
{"formula": "NaLuPd6O8", "space_group": "Pm-3", "property": "dilute substitutional solute", "of": {"solute": "Ir"}, "method": {"name": "r²SCAN supercell, relaxed in a fixed cell and corrected for its strain", "program": "dft", "known_error": "In pure non-magnetic metals, plain r²SCAN missed 22 measured heats of solution by 0.13 eV on average and up to 0.5, 32 changes of volume by 0.6 Å³ and up to 3.8, with transition metals' the worst, and 18 bindings with a vacancy by 0.07 eV and up to 0.2, and all three heats at saturation were 0.3 to 0.7 eV too high; no compound was checked."}, "notes": ["One atom of Ir took the place of one of Pd or Lu or Na or O in a supercell of 64 atoms that repeats every 9.9 Å, and the atoms were relaxed in the fixed cell. Each of four unlike sites was calculated."], "caution": "Some of these results are doubtful; see the notes after them.", "structure": {"cell": {"a": 5.743}, "sites": [["Na", "1a", 0, 0, 0], ["Lu", "1b", 0.5, 0.5, 0.5], ["Pd", "6f", 0.2501, 0, 0.5], ["O", "8i", 0.2615, 0.2615, 0.2615]], "relaxed_in": "r²SCAN", "starting_structure": "a calculated one from the Materials Project"}, "values": {"replaces": "Pd", "heat_of_solution_from_its_element_eV": 0.57, "chemical_potential_of_the_replaced_atom_for_that_heat_from_its_element_eV": -0.17, "heat_of_solution_at_saturation_eV": 1.03, "change_of_volume_Å3_per_solute_atom": 0.0, "solute_moment_μB": 0.2}, "ground_state": {"method": "r²SCAN", "program": "dft", "energy_above_hull_meV_per_atom": 0, "magnetic_order": "none"}, "notes_on_the_results": {"notes": ["Its heat of solution on Pd is 0.57 eV, counted from fcc Ir (space group Fm-3m). That is for the growth of the host that favours the solute most, with a chemical potential, counted from the element at 0 K, of −0.17 eV for Pd, in equilibrium with O₂ gas at 1000 K and 1 bar, solid Lu₂O₃ from the Materials Project and solid NaPd₃O₄ from the Materials Project. The heat would be 1.93 eV on Lu, 4.68 eV on Na and 5.94 eV on O, in the growth that favours each. So those differences needn't be site preferences. The Ir prefers the site of Pd to that of Lu by 1.65 eV where the host is grown poorest in Pd, the site of Pd to that of Lu by 1.27 eV where it is poorest in Lu, the site of Pd to that of Lu by 1.55 eV where it is poorest in Na, and the site of Pd to that of Lu by 1.78 eV where it is poorest in O. At saturation the heat on Pd is 1.03 eV, with chemical potentials, counted from the elements at 0 K, of −0.30 eV for Ir and 0.00 eV for Pd, in equilibrium with elemental Pd, solid Lu₂O₃ from the Materials Project, solid IrO₂ from the Materials Project and solid Na₃IrO₄ from our own calculations. That heat depends on how stable solid Na₃IrO₄ really is, for which only a predicted structure was used. The higher the heat at saturation, the less dissolves.", "With the Ir on Pd, relaxing moves the nearest atoms: 4 O by 0.02 Å inwards. The Ir stays on the site, and as nearest neighbours has 4 O at 2.01 Å. By the cell's stress and the host's bulk modulus, each atom of Ir would hardly change the crystal's volume, by 0.0 Å³. The Ir has a moment of 0.25 μB. A real solute's may fluctuate or be screened, which this calculation can't show, and its size and heat depend on it. The cell has a net moment of 0.78 μB, along the solute's. The host's largest moments, up to 0.12 μB, are on 2 Pd at 2.9 Å from the solute's site.", "On Lu the Ir would change the volume by −1.4 Å³, has next to no moment, and has 8 O at 2.12 to 2.82 Å. On Na it would change the volume by +3.1 Å³, has a moment of 2.16 μB, and has 8 O at 2.52 Å. On O it would change the volume by +16.4 Å³, ends 0.57 Å off the site, has a moment of 0.28 μB, and has 3 Pd at 2.31 Å and 1 Na at 2.58 Å.", "No site between the atoms was calculated. Each cell was relaxed again after the Ir had been pushed 0.3 Å off its place, so that no symmetry could hold it. That lowered the cell's energy by 1.09 eV for the lone Ir on Lu, and the results above are for that form. A lower form may still have been missed. Zero-point motion and the entropy of vibrations are left out.", "Only the neutral solute was calculated. The host's bands only touch or overlap slightly, so the real crystal may have a gap, and a charged solute may then cost less.", "The remaining notes are on the crystal's structure and ground state.", "The ground state's bands, in r²SCAN, touch or overlap only slightly, and that functional can close a real gap."]}, "run_times": {"this_property": ["Choice of a supercell: 3 s on 16 vCPUs (AMD EPYC).", "r²SCAN single point, 13 runs: from 11 s (16 atoms, 864 k-points) to 12 min (64 atoms, 6×6×6 k-mesh) on 16 vCPUs (Intel Xeon), summing to 40 min.", "r²SCAN relaxation in a fixed cell, 18 runs (64 atoms, 3×3×3 k-mesh): from 19 s (4 steps) to 8.8 min (spin-polarised, 11 steps) on 16 vCPUs (Intel Xeon), summing to 50 min.", "Together these used 24 vCPU-hours.", "Its runs, timed or not, include those on the perfect crystal, but not any shared ones behind its elements' energies and its competing phases."]}}